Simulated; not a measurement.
{"formula": "TaNb5", "space_group": "Cmmm", "property": "surface energy and work function", "of": {"face": "(0 1 0)", "termination": "2 Nb, with TaNb at 1.66 Å beneath it as cut"}, "method": {"name": "r²SCAN on a slab", "program": "dft", "known_error": "In our r²SCAN tests, work functions were 0.2 eV too low on average and up to 0.7 (37 faces of 16 crystals), and five elements' mean surface energies within 21% of measurement; compounds' are untested."}, "notes": ["The surface stress is rough: in our test on one face of a metal, it went from 0.8 to 1.9 N/m with the mesh and the thickness.", "The cut breaks 45.8 Nb–Nb (2.84 to 3.30 Å) and 9.2 Ta–Nb (3.29 Å) bonds per nm², for the two new faces together.", "The slab is bare and stoichiometric. A learned potential (PET-OMat) chose its cut and starting positions, from which r²SCAN relaxed it. A reconstruction may have been missed, and no other thickness was tried.", "The values leave out spin–orbit coupling."], "values": {"surface_energy_J_per_m2": 2.42, "work_function_eV": 3.57, "tensile_surface_stress_averaged_over_directions_N_per_m": 1.2, "outer_atoms_move_out_from_slab_middle_A": {"Nb": -0.18}}, "structure": {"cell": {"a": 4.693, "b": 9.914, "c": 4.649}, "sites": [["Ta", "2a", 0, 0, 0], ["Nb", "2c", 0.5, 0, 0.5], ["Nb", "4i", 0, 0.3318, 0], ["Nb", "4j", 0, 0.1667, 0.5]], "relaxed_in": "r²SCAN", "starting_structure": "a calculated one from the Alexandria database", "slab": {"atoms": 18, "thickness_A": 14.9, "surface_cell": {"a": 4.65, "b": 4.69, "gamma": 90.0}}}, "ground_state": {"method": "r²SCAN", "program": "dft", "energy_above_hull_meV_per_atom": 3, "magnetic_order": "none"}, "run_times": {"this_property": ["The learned potential PET-OMat, first guess at the structure, which DFT may not use (6 atoms): 9 s on 4 vCPUs (AMD EPYC).", "The learned potential PET-OMat, screening and relaxations of candidate slabs, 4 runs (at most 112 atoms): from 25 s (1 face) to 1.8 min (14 faces) on 16 vCPUs (Intel Xeon), summing to 3.2 min.", "r²SCAN relaxation in a fixed cell, 4 runs (cell with vacuum): from 14 s (18 atoms, 64 k-points, 4 steps) to 1.9 min (48 atoms, 36 k-points, 7 steps) on 16 vCPUs (AMD EPYC), summing to 3.3 min.", "r²SCAN single point, 8 runs: from 10 s (6 atoms, 1,920 k-points) to 67 s (48 atoms, 64 k-points, cell with vacuum) on 16 vCPUs (AMD EPYC), summing to 3.7 min.", "Together these used 2.7 vCPU-hours.", "These runs were for 4 cuts of its faces together."]}}